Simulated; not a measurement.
{"formula": "Zr3PoCl7", "space_group": "P1", "property": "relaxed structure and formation energy", "method": {"name": "r²SCAN+rVV10", "program": "our DFT code", "known_error": "On layered crystals in our tests, it missed measured formation enthalpies by 0.08 eV per atom and volumes by 1.9% on average."}, "notes": ["A learned potential took the relaxation's first steps, and DFT finished it. No distortion of lower symmetry was looked for, except any that an order of spins or orbitals brings, so the crystal may be unstable against one.", "The values with spin–orbit coupling rest on a further run, with no atom moved and the spins started along c. All the others leave it out. In our tests on six compounds, our DFT code and VASP differed by 0.01 eV per atom on average in the coupling's effect on the formation energy.", "The hull is built from a list of measured and predicted phases of these elements, in the same method. Most of those were relaxed by a learned potential and then loosely by DFT, which in a few left the potential's cell as it was.", "In our tests the cohesive energies of 22 transition metals missed by 0.4 eV per atom on average, and a compound carries its elements' errors in proportion.", "Without spin–orbit coupling, which lowers free atoms of Tl, Pb, Bi and Po, the cohesive energy is too high.", "The density takes Po's mass number as 209.", "A label such as Zr1 counts that element's sites, in the structure's order.", "Nearly all the compounds of Po from which the hull is built are copies of like elements' compounds, so a missing competing phase is likelier than usual.", "Polonium has no stable isotope, so this crystal is radioactive.", "Its gap is called direct or indirect in the zone of the magnetic cell, which is twice as large as the crystal's primitive cell and folds its bands.", "Without a U, the gap in r²SCAN+rVV10 of a compound with moments on an open d shell can be several times too narrow.", "r²SCAN+rVV10 can choose the wrong magnetic order, or give one to a crystal that really has none."], "structure": {"cell": {"a": 6.835, "b": 7.227, "c": 7.234, "alpha": 61.1, "beta": 88.53, "gamma": 88.69}, "sites": [["Zr", "1a", 0, 0, 0], ["Zr", "1a", 0.0004, 0.4542, 0.5444], ["Zr", "1a", 0.9914, 0.444, 0.9912], ["Po", "1a", 0.3264, 0.2872, 0.8289], ["Cl", "1a", 0.1876, 0.801, 0.3448], ["Cl", "1a", 0.1904, 0.3072, 0.3296], ["Cl", "1a", 0.1898, 0.7844, 0.8539], ["Cl", "1a", 0.7611, 0.1359, 0.1802], ["Cl", "1a", 0.7638, 0.6344, 0.6821], ["Cl", "1a", 0.7839, 0.6366, 0.1829], ["Cl", "1a", 0.789, 0.1299, 0.6764]], "relaxed_in": "r²SCAN+rVV10", "before_relaxation": {"source": "a guess, made by putting other elements into another crystal's structure, with its cell estimated from like compounds, by learned potentials and a fit to DFT's volumes", "space_group": "P3m1", "cell": {"a": 7.374, "c": 7.321}, "sites": [["Zr", "3d", 0.1509, 0.8491, 0], ["Po", "1a", 0, 0, 0.2959], ["Cl", "1b", "1/3", "2/3", 0.8049], ["Cl", "3d", 0.4961, 0.5039, 0.1789], ["Cl", "3d", 0.8358, 0.1642, 0.7897]]}}, "values": {"formation_energy_eV_per_atom": -1.905, "energy_above_hull_meV_per_atom": 14, "cohesive_energy_eV_per_atom": 4.59, "band_gap_eV": 0.66, "gap_is_direct": false, "least_direct_gap_eV": 0.69, "density_g_per_cm3": 3.88, "volume_Å3_per_atom": 28.43, "magnetic_order": "antiferromagnetic", "kind_of_order_is_decided_in_this_method": true, "net_moment_μB_per_formula_unit": 0.0, "formation_energy_with_spin_orbit_eV_per_atom": -1.89, "band_gap_with_spin_orbit_eV": 0.6, "dimensions_of_bonding": 2, "is_polar": true, "nearest_neighbours_Å": {"Zr–Cl": 2.53, "Zr–Po": 2.89}, "neighbours": {"Zr1, Zr2 and Zr3": "5 Cl at 2.53 to 2.75 Å, 1 Po at 2.89 to 2.99 Å and 2 Zr at 3.18 to 3.34 Å", "Po": "3 Zr (1 at 2.89, 1 at 2.90 and 1 at 2.99 Å)", "Cl1, Cl2, Cl3 and Cl7": "2 Zr at 2.53 to 2.58 Å (83 to 104° apart)", "Cl4 and Cl5": "2 Zr at 2.53 Å (78° apart)", "Cl6": "3 Zr at 2.75 Å"}, "lowest_mixture_of_other_formulas": [{"formula": "ZrCl4", "space_group": "P2/c", "share_of_atoms": 0.455, "formation_energy_eV_per_atom": -2.161, "structure_is_from": "the Materials Project"}, {"formula": "ZrCl2", "space_group": "R3m", "share_of_atoms": 0.409, "formation_energy_eV_per_atom": -2.04, "structure_is_from": "the Materials Project"}, {"formula": "ZrPo2", "space_group": "P-3m1", "share_of_atoms": 0.136, "formation_energy_eV_per_atom": -0.75, "structure_is_by_analogy": true}], "energy_above_that_mixture_meV_per_atom": 14}, "notes_on_the_results": {"notes": ["The crystal's structure is within 0.1 Å of space group Cm.", "The crystal's relaxation began in space group P3m1 with 11 atoms in the primitive cell, and didn't keep that symmetry.", "Through its 5 Cl, each Zr shares edges with 2 Zr, and corners with 2 Zr (Zr–Cl–Zr 78 to 83°). That count leaves out Po.", "The strongest bonds, judged by their lengths, form layers, and the shortest contact between those is Po–Cl at 3.66 Å.", "The formation energy is relative to ω-Zr (lower in r²SCAN+rVV10 than its usual form), simple cubic Po and Cl₂ molecules.", "Another structure of this formula, one built by analogy with a form of Zr₃TeCl₇, in space group P3m1, lies 1 meV per atom below the crystal, which counts as a tie, and its volume is about 2% larger.", "Spin–orbit coupling changes the gap by at most a third, and on average narrows the direct gaps by under a third of the least one, so the bands are taken not to be inverted by it."]}, "run_times": {"relaxation_and_ground_state": ["The learned potential PET-MAD, first guess at the structure, which DFT may not use (11 atoms): 12 s on 4 vCPUs (AMD EPYC).", "Our DFT code, r²SCAN+rVV10 single point, 4 runs (11 atoms): from 19 s (80 k-points, light settings) to 45 s (80 k-points, spin-polarised, light settings) on 4 vCPUs (AMD EPYC), summing to 2.5 min.", "Our DFT code, r²SCAN+rVV10 single point, 6 runs (spin-polarised, light settings): from 19 s to 2.1 min (both of those: 22 atoms, 36 k-points) on 16 vCPUs, summing to 5.5 min.", "Our DFT code, r²SCAN+rVV10 relaxation, 9 runs (spin-polarised): from 57 s (11 atoms, 150 k-points, 2 steps) to 31 min (22 atoms, 60 k-points, 21 steps) on 16 vCPUs, summing to 54 min.", "Our DFT code, r²SCAN+rVV10 relaxation, unconverged, 2 runs (spin-polarised, 31 steps): 16 min (11 atoms, 150 k-points) and 34 min (22 atoms, 60 k-points) on 16 vCPUs (AMD EPYC).", "Our DFT code, r²SCAN+rVV10 single point with band energies, 3 runs (22 atoms, spin-polarised): from 2.1 min (24 k-points, bands at 12 k-points) to 4.8 min (72 k-points, bands at 143 k-points) on 16 vCPUs (AMD EPYC), summing to 10 min.", "Our DFT code, r²SCAN+rVV10+SOC single point with band energies, 2 runs (22 atoms, 24 k-points): 5.1 min (bands at 12 k-points) and 56 min (with a search for the band edges over many further k-points) on 16 vCPUs (AMD EPYC).", "Together these used 48 vCPU-hours."]}}